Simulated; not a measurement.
{"formula": "La3Au2N", "space_group": "Cmcm", "property": "plasma frequency and Fermi velocity", "method": {"name": "r²SCAN", "program": "The DFT code and BoltzTraP2 26.3.1", "known_error": "In our tests on 28 metals, its plasma frequencies missed the measured ones by 13% in the median and were mostly too high, most of all in the magnets Fe and FeSn, at 1.7 and 2.6 times the measured."}, "notes": ["BoltzTraP2 interpolated the bands from 5859 irreducible k-points. The sums over the Fermi surface are at 300 K, without spin–orbit coupling. The plasma frequency is Drude's, unscreened. All electrons are taken to have one mean free path λ, which isn't calculated. Correlations that make electrons heavier are left out."], "structure": {"cell": {"a": 3.932, "b": 21.652, "c": 7.376}, "sites": [["La", "4c", 0, 0.2196, 0.25], ["La", "8f", 0, 0.4104, 0.5035], ["Au", "4c", 0, 0.8373, 0.25], ["Au", "4c", 0, 0.9965, 0.25], ["N", "4c", 0, 0.6561, 0.25]], "relaxed_in": "r²SCAN", "starting_structure": "a calculated one from the Alexandria database"}, "values": {"plasma_frequency_eV": 2.56, "rms_fermi_velocity_1e5_m_per_s": 3.3, "resistivity_times_mean_free_path_1e-16_ohm_m2": 26.3, "lowest_plasma_frequency_eV": 1.48, "highest_plasma_frequency_eV": 3.0, "resistivity_times_mean_free_path_along_best_axis_1e-16_ohm_m2": 20.0, "resistivity_times_mean_free_path_along_worst_axis_1e-16_ohm_m2": 67.3}, "ground_state": {"method": "r²SCAN", "program": "dft", "energy_above_hull_meV_per_atom": 24, "magnetic_order": "none"}, "notes_on_the_results": {"notes": ["The plasma frequency is 3.00 eV along a, 2.93 along c and 1.48 along b, with a root mean square of 2.56. On their own k-mesh, these sums have 0.60 states per eV and atom at the Fermi level.", "The resistivity times λ is 20.0 × 10⁻¹⁶ Ω m² along a, 20.3 along c and 67.3 along b, with a harmonic mean of 26.3."]}, "run_times": {"this_property": ["r²SCAN single point with band energies, 16 runs (12 atoms, 144 k-points): from 17 s (bands at 62 k-points) to 69 s (bands at 1,172 k-points) on 16 vCPUs (AMD EPYC), summing to 11 min.", "BoltzTraP2, band interpolation and Boltzmann transport, 5 runs (12 atoms, 7 bands): from 2 s (62 irreducible k-points) to 22 s (2,248 irreducible k-points) on 4 vCPUs (AMD EPYC), summing to 33 s.", "BoltzTraP2, band interpolation and Boltzmann transport (12 atoms, 7 bands, 5,859 irreducible k-points): 96 s on 32 vCPUs (Intel Xeon).", "Together these used 3.9 vCPU-hours."]}}